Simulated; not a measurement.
{"material": "amorphous Sb₅₉Se₃₁Te₁₀", "family": "selector and phase-change alloys", "design": {"base": "Sb", "second": "Se", "second_percent": 31, "third": "Te", "third_percent": 10, "fourth": null, "fourth_percent": 0}, "nominal_atomic_percent": {"Sb": 59.0, "Se": 31.0, "Te": 10.0}, "method": "One cell of this glass, which learned potentials quenched from the melt and DFT then relaxed. One cell's values scatter about the glass's. The melts were cooled under a load, which was chosen to bring six trial glasses near their measured densities. So fast a quench leaves more disorder than a real glass has, and the composition may really crystallise or unmix. VASP then calculated the cells in r²SCAN+rVV10 at one k-point, without spin. A cell counts as relaxed if no force is over 0.15 eV/Å. A learned potential proposes how the ions follow a strain or a field, and directions in which it slides are pinned. That can leave one cell's modulus a fifth too high. The moduli are Voigt's averages, an upper bound. Neighbours are counted within 0.4 Å of the sum of their covalent radii but not across four-membered rings, and their means are over the atoms. The mean bond length averages each kind of bond's median. The formation energy is from the elements' crystals and molecules, whose runs had their own cutoff and k-meshes, with no correction. The electrons' responses are plain r²SCAN's. The spectrum is of independent electrons on a finer mesh, with the empty bands raised by HSE06's shift. Tauc's line is fitted where α is 100,000 to 400,000 per cm. The index is at 1550 nm, from that spectrum alone. The index leaves out the defects' absorption, below the Tauc gap or under 0.25 eV in r²SCAN. A nearly gapless cell's index can be a fifth from the others'.", "check_against_measurements": {"summary": "Against measurements on chalcogenide films and glasses, this method's mean error, and its root-mean-square error in a change, were: density 3% low and 4% (32 cases, and 1 with no value); Young's modulus 14% low and 20% (32 cases); index 7% high and 11% (18 cases); dielectric constant κ 4% high and 24% (8 cases, and 2 with no value); Tauc gap 22% low and 29% (27 cases). Over amorphous materials of all sorts, they were 1% high and 2% for 50 bond lengths, and 1% high and 13% for 53 coordination numbers. Between like materials the Tauc gap did no better than predicting no change. There were too few cases to judge dielectric constant κ. No formation energy or thermal conductivity was compared.", "properties": {"density": {"bar": "met", "least_change_taken_as_resolved": "10%"}, "Young's modulus": {"bar": "missed, with an error in a change of 20%, against a bar of 13% and 44% for predicting no change", "least_change_taken_as_resolved": "22%"}, "refractive index": {"bar": "missed, with an error in a change of 11%, against a bar of 3.5% and 22% for predicting no change", "least_change_taken_as_resolved": "13%"}, "mean bond length": {"bar": "missed, with an error in a change of 2.7% among films, against a bar of 2% and 22% for predicting no change", "least_change_taken_as_resolved": "4%"}, "mean coordination number": {"bar": "missed, with an error in a change of 13% (15% among films), against a bar of 10% and 69% for predicting no change", "least_change_taken_as_resolved": "17%"}}, "failed": {"Tauc gap, between like materials": "an error in a change of 29%, against a bar of 9% and 24% for predicting no change"}}, "atoms_in_the_cell": {"Sb": 60, "Se": 31, "Te": 10}, "density_g_per_cm3": 5.742, "youngs_modulus_gpa": 24.66, "mean_coordination": 2.792, "mean_bond_length_angstrom": 2.786, "formation_energy_ev_per_atom": -0.031, "bulk_modulus_gpa": 18.992, "shear_modulus_gpa": 9.606, "failures": [], "structure_from_the_learned_potential": {"cubic_cell_side_angstrom": 14.565, "positions_angstrom": {"Sb": [[11.497, 0.841, 13.962], [2.46, 8.755, 0.534], [11.154, 5.486, 12.986], [9.254, 13.972, 8.359], [4.743, 10.312, 10.756], [7.873, 10.485, 13.483], [1.68, 2.191, 9.833], [12.416, 6.415, 1.974], [6.394, 3.142, 2.032], [13.661, 6.845, 13.947], [11.122, 0.851, 6.216], [1.189, 8.486, 9.425], [13.721, 10.022, 10.813], [2.286, 12.232, 8.918], [2.832, 0.112, 0.526], [13.268, 12.221, 13.963], [13.935, 11.993, 8.719], [14.432, 6.113, 10.42], [7.481, 1.013, 11.428], [4.063, 8.693, 7.199], [1.381, 14.222, 11.352], [8.597, 7.854, 12.67], [4.684, 5.715, 13.512], [7.363, 12.799, 10.309], [8.262, 5.265, 9.711], [10.93, 10.022, 1.842], [2.155, 4.729, 11.489], [10.348, 9.204, 10.801], [5.195, 4.24, 6.61], [10.023, 7.755, 7.095], [7.047, 13.534, 2.667], [5.797, 6.851, 2.99], [2.453, 0.26, 7.54], [13.431, 10.495, 5.861], [1.856, 3.43, 4.758], [2.282, 4.865, 7.343], [4.556, 10.903, 3.087], [11.608, 2.994, 9.446], [5.048, 11.5, 13.462], [13.016, 2.623, 1.297], [13.754, 13.975, 2.917], [3.399, 12.794, 5.0], [13.97, 6.639, 5.553], [8.947, 2.074, 0.256], [6.751, 7.805, 10.402], [10.873, 11.743, 5.474], [0.375, 4.268, 14.174], [8.249, 6.054, 4.329], [2.08, 10.683, 6.476], [2.883, 8.422, 11.721], [9.544, 0.548, 2.685], [13.411, 1.045, 8.254], [4.5, 1.89, 11.091], [3.889, 6.311, 9.765], [8.396, 9.596, 8.729], [10.371, 0.666, 10.76], [9.828, 3.281, 7.167], [6.435, 1.608, 6.102], [5.545, 11.992, 6.741], [12.198, 2.942, 4.333]], "Se": [[10.736, 11.704, 8.049], [0.594, 0.446, 13.727], [2.695, 6.978, 5.756], [13.011, 13.894, 10.358], [11.653, 5.354, 5.286], [8.196, 3.423, 4.018], [14.272, 11.723, 1.738], [10.162, 7.57, 1.481], [5.022, 0.329, 8.046], [14.315, 2.158, 5.599], [12.501, 8.427, 7.536], [7.876, 1.964, 8.362], [14.355, 13.064, 5.231], [7.413, 0.149, 13.885], [14.244, 4.897, 8.136], [4.695, 4.545, 3.56], [2.906, 6.17, 0.79], [2.638, 9.217, 3.172], [3.964, 14.033, 12.026], [10.967, 4.25, 1.162], [1.463, 0.731, 2.668], [5.775, 9.624, 5.38], [0.607, 5.248, 3.46], [3.022, 12.08, 0.802], [11.859, 9.983, 13.947], [0.72, 11.172, 12.587], [6.949, 6.161, 6.6], [5.526, 4.195, 9.347], [10.756, 13.431, 1.112], [8.351, 10.61, 1.434], [5.024, 9.101, 0.074]], "Te": [[4.423, 2.927, 13.881], [9.617, 12.121, 11.91], [12.938, 3.316, 12.291], [7.773, 13.146, 5.436], [4.976, 0.827, 3.303], [11.014, 6.373, 10.135], [8.223, 4.063, 12.257], [9.451, 9.388, 4.845], [7.084, 5.843, 0.683], [13.696, 8.724, 3.557]]}}, "structure_relaxed_by_dft": {"cubic_cell_side_angstrom": 14.72, "positions_angstrom": {"Sb": [[11.684, 0.967, 14.444], [2.08, 8.659, 0.265], [11.233, 5.592, 13.071], [9.404, 14.069, 8.503], [4.898, 10.463, 10.934], [7.893, 10.674, 13.815], [1.763, 2.397, 9.938], [12.637, 6.596, 1.895], [6.284, 3.136, 2.075], [14.173, 7.204, 14.127], [11.287, 0.376, 6.462], [1.102, 8.709, 9.738], [13.862, 10.255, 11.216], [2.37, 12.359, 9.034], [2.818, 0.361, 0.542], [13.503, 12.479, 14.268], [14.166, 12.047, 8.981], [14.465, 6.221, 10.455], [7.636, 1.02, 11.494], [4.278, 8.444, 7.458], [1.541, 14.538, 11.524], [8.733, 8.066, 12.885], [5.107, 6.036, 13.521], [7.406, 12.946, 10.673], [8.503, 5.248, 9.921], [11.16, 10.26, 1.926], [2.001, 4.743, 11.569], [10.442, 9.412, 10.975], [5.104, 4.028, 6.702], [10.064, 7.852, 7.165], [6.93, 13.618, 2.569], [5.559, 6.807, 3.041], [2.476, 14.458, 6.946], [13.559, 10.462, 6.049], [1.683, 3.397, 4.908], [2.161, 4.785, 7.528], [4.428, 10.93, 2.348], [11.623, 2.905, 9.489], [5.134, 11.955, 13.405], [13.266, 2.891, 1.456], [13.814, 14.211, 3.259], [3.405, 12.392, 5.157], [14.154, 6.67, 5.451], [9.067, 2.132, 0.415], [6.984, 7.785, 10.563], [11.05, 11.793, 5.643], [0.566, 4.532, 14.223], [8.07, 6.014, 4.402], [2.189, 10.391, 6.905], [2.933, 8.646, 11.928], [9.421, 0.48, 2.795], [13.482, 0.988, 8.304], [4.628, 1.977, 10.573], [4.01, 6.462, 10.288], [8.544, 9.737, 8.844], [10.463, 0.657, 10.885], [10.034, 2.969, 7.074], [6.458, 1.472, 6.179], [5.76, 11.724, 6.686], [12.066, 2.982, 4.159]], "Se": [[10.801, 11.704, 8.253], [0.583, 0.546, 13.854], [2.719, 6.941, 5.99], [13.292, 14.039, 10.389], [11.823, 5.501, 4.848], [8.107, 3.412, 3.988], [14.428, 12.049, 1.934], [10.409, 7.826, 1.445], [4.933, 0.244, 8.01], [14.115, 2.304, 5.597], [12.582, 8.444, 7.572], [7.989, 1.937, 8.333], [0.026, 13.151, 5.404], [7.698, 0.234, 13.99], [14.279, 4.974, 8.183], [4.523, 4.446, 3.51], [3.14, 6.257, 0.547], [2.519, 9.35, 2.941], [3.981, 14.488, 12.476], [11.151, 4.498, 1.093], [1.107, 1.039, 2.544], [5.807, 9.364, 5.518], [0.774, 5.366, 3.517], [2.924, 12.407, 0.655], [12.105, 10.241, 14.213], [0.803, 11.375, 12.928], [6.991, 5.821, 6.761], [5.571, 4.143, 9.373], [10.87, 13.668, 1.246], [8.576, 10.855, 1.58], [5.081, 9.569, 0.135]], "Te": [[4.766, 3.242, 13.364], [9.7, 12.23, 12.18], [13.169, 3.547, 12.484], [7.744, 13.033, 5.2], [4.892, 0.78, 3.334], [11.071, 6.518, 10.223], [8.723, 4.18, 12.577], [9.597, 9.464, 4.928], [7.185, 5.924, 0.909], [13.859, 8.899, 3.659]]}}, "run_times": ["melt and quench on a learned NEP in LAMMPS, and an anneal on PET-MAD-S 1.6, 6 runs (99 to 101 atoms): 708 to 2,046 s each on 4 vCPUs (AMD EPYC, Intel Xeon).", "r²SCAN+rVV10 relaxation in VASP, 5 runs (99 to 101 atoms): 560 to 2,077 s each on 16 vCPUs (AMD EPYC, Intel Xeon).", "r²SCAN response to a field in VASP, 2 runs (99 to 101 atoms): 3,044 to 4,715 s each on 16 vCPUs (AMD EPYC).", "r²SCAN+rVV10 force constants in VASP, 2 runs (99 to 101 atoms): 455 to 842 s each on 16 vCPUs (AMD EPYC).", "r²SCAN+rVV10 elastic constants in VASP, 5 runs (99 to 101 atoms): 750 to 6,398 s each on 16 vCPUs (AMD EPYC, Intel Xeon).", "HSE06 levels in VASP, 3 runs (99 to 101 atoms): 186 to 240 s each on 16 vCPUs (AMD EPYC).", "r²SCAN optical spectrum in VASP, 3 runs (99 to 101 atoms): 421 to 723 s each on 16 vCPUs (AMD EPYC, Intel Xeon).", "r²SCAN response to a field in VASP, with no result: 8,830 s on 16 vCPUs (AMD EPYC)."]}